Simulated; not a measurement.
{"formula": "CaPdSn", "space_group": "Pnma", "property": "Bader charges", "method": {"name": "r²SCAN, with Bader's analysis of the density", "program": "our DFT code", "known_error": "In our tests on over 100 crystals, our DFT code's and VASP's mean charges of an element differed by 0.01 e in the median, and by about 0.3 e at most, in perchlorates, where our DFT code's match a calculation with all the electrons."}, "notes": ["A Bader charge is not an oxidation state: in a salt it's usually smaller, and in an alloy it also counts how the atoms share the space.", "Our own script averages the atoms' charges, and gives any maximum of the density on a bond between two like atoms of a non-metal or metalloid to those atoms.", "Electrons between the atoms, as in an electride, count as an atom's unless the density has a maximum there.", "The values leave out spin–orbit coupling."], "caution": "The crystal's structure or ground state is in some doubt; see the notes after the results.", "structure": {"cell": {"a": 7.36, "b": 4.637, "c": 7.967}, "sites": [["Ca", "4c", 0.0192, 0.25, 0.1884], ["Pd", "4c", 0.2933, 0.25, 0.8961], ["Sn", "4c", 0.1699, 0.25, 0.575]], "relaxed_in": "r²SCAN", "starting_structure": "a calculated one from the Materials Project"}, "values": {"mean_charges_e": {"Ca": 1.39, "Pd": -1.16, "Sn": -0.23}, "mean_basin_volumes_Å3": {"Ca": 14.2, "Pd": 26.7, "Sn": 27.1}}, "ground_state": {"method": "r²SCAN", "program": "our DFT code", "energy_above_hull_meV_per_atom": 0, "magnetic_order": "none"}, "notes_on_the_results": {"notes": ["The remaining notes are on the crystal's structure and ground state.", "Learned potentials relaxed some other structures of this formula and put them higher, and DFT didn't calculate them, so one may still be lower."]}, "run_times": {"this_property": ["Our DFT code, r²SCAN single point with Bader charges (12 atoms, 320 k-points): 44 s on 4 vCPUs (AMD EPYC)."]}}